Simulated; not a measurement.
{"formula": "SrSnP", "space_group": "P4/nmm", "property": "phonon-limited electrical resistivity", "method": {"name": "Harmonic phonons and their coupling to the electrons by linear response in PBEsol, with spin–orbit coupling, and then the Boltzmann equation, whose result our own script scales to the converged plasma energy", "program": "dft", "known_error": "In our tests on 16 heavy metals it gave 0.6 to 1.3 times the measured resistivities, and typically 0.85 times."}, "notes": ["The mesh of phonons stands for a supercell 12 Å wide. The electrons' smearing of 0.4 eV, with which the phonons were calculated, can hide a weak charge-density wave. For the sums over the Fermi surface, the phonons and their coupling were interpolated onto a much denser mesh.", "The resistivity that is given without an axis is the inverse of the conductivity's mean over directions, the mean free path is a mean too, and the plasma energy a root mean square.", "In our tests on 19 superconductors, which were without spin–orbit coupling, λ in PBEsol missed the value inferred from experiment by a factor of 1.4 on average.", "It's in PBEsol since the DFT code's linear response in r²SCAN doesn't take spin–orbit coupling."], "caution": "Some of these results are doubtful; see the notes after them.", "structure": {"origin_choice": 2, "cell": {"a": 4.356, "c": 8.938}, "sites": [["Sr", "2c", 0.25, 0.25, 0.1675], ["Sn", "2c", 0.25, 0.25, 0.5517], ["P", "2c", 0.25, 0.25, 0.8264]], "relaxed_in": "r²SCAN+rVV10", "starting_structure": "a calculated one from the Materials Project"}, "values": {"resistivity_300K_microohm_cm": 36, "resistivity_by_axis_300K_microohm_cm": {"a": 26, "c": 120}, "resistivity_rise_300K_percent_per_K": 0.35, "resistivity_77K_microohm_cm": 7.5, "resistivity_of_8nm_wire_along_best_of_three_axes_300K_microohm_cm": 52, "current_weighted_mean_free_path_300K_nm": 7.6, "drude_lifetime_300K_fs": 8.3, "electronic_thermal_conductivity_by_wiedemann_franz_300K_W_per_m_K": 21, "plasma_energy_eV": 4.1, "plasma_energy_by_axis_eV": {"a": 4.8, "c": 2.1}, "root_mean_square_fermi_speed_1e6_m_per_s": 0.8, "states_of_both_spins_at_fermi_level_per_eV_per_atom": 0.27, "electron_phonon_coupling_lambda": 0.46, "transport_electron_phonon_coupling": 0.51, "phonon_energy_below_which_half_of_the_transport_coupling_lies_meV": 9.3, "phonon_energy_below_which_half_of_the_resistivity_at_77K_lies_meV": 8.7}, "measured": ["Measured: electron–phonon coupling constant 0.55 (tetragonal CaGaN type, single crystal, by McMillan's formula, heat capacity with inverted McMillan formula)."], "ground_state": {"method": "r²SCAN+rVV10", "program": "dft", "energy_above_hull_meV_per_atom": 0, "magnetic_order": "none"}, "notes_on_the_results": {"notes": ["The values aren't for the structure given, but for the one to which it relaxes again in PBEsol without dispersion forces or spin–orbit coupling, where its volume is 2.2% smaller.", "In μΩ cm, the resistivity is 1207 times the transport coupling, λ_tr, over the square of the plasma energy in eV, times 0.98 for how fully 300 K excites the phonons, and times 0.98 for the rest: the current favours the states that scatter least, and the bands change within kT of the Fermi level. The rise with temperature and the value at 77 K are by Ziman's formula, which at 77 K lay 10 to 80% above the full Boltzmann equation in our tests.", "The wire is a square one along a, the best of three directions at right angles, whose walls scatter every electron diffusely. Wires in other directions may differ: in our two tests on cubic metals, they gave up to 7% more in NiAl, and about twice as much in ReO₃.", "The mean free path isn't scaled to the converged plasma energy, and its convergence with the mesh for the Fermi surface wasn't checked. With an eighth of the points on the mesh for the Fermi surface, the resistivity comes out within 1%, and changes by up to 4% along single directions, and the wire's differs by 1%. The full mesh's density of states is within 3% of the converged one. The phonons' own mesh wasn't refined. At q = (0, 0, 0.5), q = (0.5, 0, 0.5) and q = (0.5, 0.5, 0.5) in the reciprocal axes of the cell that is given, where a distortion would double the primitive cell, the phonons are merely interpolated, so an instability there could be missed."]}, "run_times": {"this_property": ["PBEsol single point, 2 runs (6 atoms): 5 s (64 k-points) and 10 s (512 k-points) on 4 vCPUs (AMD EPYC).", "PBEsol relaxation (6 atoms, 216 k-points, 6 steps): 11 s on 4 vCPUs (AMD EPYC).", "PBEsol+SOC DFPT electron–phonon coupling with its ground state, Boltzmann resistivity and Eliashberg equations (6 atoms, 216 k-points, 8-point q-mesh, 4,096-point fine k- and q-mesh): 20 min on 60 vCPUs (Intel Xeon).", "Together these used 20 vCPU-hours."]}}